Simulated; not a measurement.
{"formula": "CoMn2Ti3(PO4)6", "space_group": "P1", "property": "refractive index and optical absorption", "method": {"name": "r²SCAN+U by independent particles, moved to HSE06's gap, without excitons, local fields, phonons or spin–orbit coupling", "program": "dft", "known_error": "We have no test on magnets, and in our tests on 54 other crystals with direct gaps over 1.2 eV, it missed the refractive index measured below the gap by 3% on average."}, "notes": ["In a magnet one shift for all transitions is crude, and those within an ion's own shell, which colour many such crystals, are missing.", "The onsets share the error of HSE06's gap. In our tests on 44 magnetic insulators of 3d metals, HSE06 missed the measured gap, mostly an edge of absorption, by 0.7 eV on average, and was usually too wide.", "Coordinates of k are in the reciprocal axes of the conventional cell.", "The remaining notes are on the crystal's structure and ground state.", "In our tests on oxides, the gap in r²SCAN with a U missed measured ones by 0.5 eV on average, and was about as often too wide as too narrow.", "r²SCAN+U can choose the wrong magnetic order, or give one to a crystal that really has none.", "With a U, an order of the d orbitals can distort a crystal far more than it really does."], "caution": "The crystal's structure or ground state is in some doubt; see the notes after the results.", "values": {"refractive_index_at_long_wavelengths": 1.84, "electronic_permittivity": 3.38, "refractive_index_at_589_nm": 1.9, "refractive_index_at_589_nm_by_polarisation": {"at 55° from a": 1.88, "at 55° from b": 1.89, "at 34° from c": 1.92}, "birefringence_at_long_wavelengths": 0.033, "birefringence_at_589_nm": 0.042, "abbe_number": null, "onset_of_direct_absorption_at_1_per_μm_eV": 2.75, "onset_above_band_gap_eV": 0.21, "onset_of_direct_absorption_at_10_per_μm_eV": 4.19, "direct_absorption_at_589_nm_per_μm": 0, "efficiency_of_an_ideal_solar_cell_0.5_μm_thick_by_direct_absorption_percent": 6.6}, "structure": {"cell": {"a": 8.558, "b": 8.567, "c": 8.568, "alpha": 60.12, "beta": 60.09, "gamma": 60.16}, "sites": [["Co", "1a", 0, 0, 0], ["Mn", "1a", 0.3574, 0.3594, 0.3607], ["Mn", "1a", 0.8583, 0.8627, 0.8634], ["Ti", "1a", 0.2085, 0.2116, 0.2126], ["Ti", "1a", 0.5018, 0.5045, 0.5061], ["Ti", "1a", 0.712, 0.7155, 0.7156], ["P", "1a", 0.1021, 0.4021, 0.8142], ["P", "1a", 0.3155, 0.9027, 0.6051], ["P", "1a", 0.3983, 0.8123, 0.1072], ["P", "1a", 0.602, 0.3188, 0.9036], ["P", "1a", 0.8094, 0.1062, 0.402], ["P", "1a", 0.9005, 0.6043, 0.3196], ["O", "1a", 0.0515, 0.247, 0.8384], ["O", "1a", 0.096, 0.4428, 0.3018], ["O", "1a", 0.127, 0.901, 0.7656], ["O", "1a", 0.1633, 0.3555, 0.9799], ["O", "1a", 0.243, 0.8351, 0.0578], ["O", "1a", 0.2646, 0.4378, 0.619], ["O", "1a", 0.2977, 0.0982, 0.4438], ["O", "1a", 0.3513, 0.9787, 0.1678], ["O", "1a", 0.377, 0.7486, 0.5244], ["O", "1a", 0.4352, 0.6173, 0.2691], ["O", "1a", 0.4407, 0.2998, 0.0994], ["O", "1a", 0.4779, 0.861, 0.6662], ["O", "1a", 0.5207, 0.3803, 0.7498], ["O", "1a", 0.5918, 0.807, 0.9407], ["O", "1a", 0.6139, 0.2679, 0.4396], ["O", "1a", 0.6621, 0.4818, 0.8619], ["O", "1a", 0.7459, 0.5239, 0.3809], ["O", "1a", 0.7632, 0.1313, 0.9008], ["O", "1a", 0.8031, 0.9401, 0.5958], ["O", "1a", 0.8335, 0.0578, 0.2458], ["O", "1a", 0.8583, 0.6654, 0.482], ["O", "1a", 0.8995, 0.7647, 0.1312], ["O", "1a", 0.9366, 0.596, 0.8075], ["O", "1a", 0.9753, 0.1671, 0.3563]], "relaxed_in": "r²SCAN+U (U = 2.3 eV on Co, 1.7 eV on Mn and 1.4 eV on Ti)", "starting_structure": "a calculated one from the Materials Project"}, "ground_state": {"method": "r²SCAN+U", "program": "dft", "energy_above_hull_meV_per_atom": 15, "magnetic_order": "ferromagnetic", "kind_of_order_is_decided_in_this_method": false}, "notes_on_the_results": {"notes": ["Every transition is moved up by 0.77 eV, which makes the least direct gap 2.56 eV, as in HSE06. The band gap in HSE06 is 2.53 eV, and without phonons nothing is absorbed between the two.", "The transition across r²SCAN+U's least direct gap, at the zone-boundary point k = (0.5, 0, 0), is forbidden or nearly so: its Kane energy 2|p|²/m is under 0.01 eV. No transition at that point up to 3.0 eV higher has a mean Kane energy of 1 eV.", "Some polarisation reaches 1 per μm at 2.57 eV, and at 2.79 eV all of them do, a spread of 0.22 eV. The first polarisation lies at 46° from b and the last at 40° from b, 15° apart. In between, the strongest absorption falls back to 0.03 per μm, at 2.65 eV.", "Up to 10 eV, the mean ε₂, smoothed by 0.1 eV, has peaks of 0.26 at 2.9 eV and 2.5 at 5.2 eV.", "The mean index rises by 0.0715 from 656 to 486 nm, for an Abbe number of 12.6, which doesn't count, since the crystal absorbs at or near those wavelengths.", "Sunlight (AM1.5G) offers 5.8 mA/cm² above the band gap of 2.53 eV, of which a film 500 nm thick on a mirror, with no reflection at its front, absorbs 3.2. With only the radiative loss of a perfect absorber with that gap, a film's efficiency would be 6.6%.", "The remaining notes are on the crystal's structure and ground state.", "The crystal's structure is within 0.1 Å of space group R3.", "The crystal's relaxation began in space group R3 with 36 atoms in the primitive cell, and didn't keep that symmetry.", "The magnetic order is undecided, since the lowest states are too close to rank with confidence."]}, "run_times": {"this_property": ["HSE06 single point with band energies (36 atoms, 3×3×3 k-mesh, bands at 8 k-points, spin-polarised): 3.8 min on 32 vCPUs (AMD EPYC).", "r²SCAN+U single point with independent-particle optics (36 atoms, 120 k-points, 60-point k-mesh for the optics, 265 bands, k·p interpolation between the k-points, spin-polarised): 5.6 min on 16 vCPUs (AMD EPYC).", "r²SCAN+U single point with independent-particle optics (36 atoms, 120 k-points, 1 k-point for the optics, 80 empty bands, spin-polarised): 7.8 min on 16 vCPUs (AMD EPYC).", "Together these used 5.6 vCPU-hours."]}}